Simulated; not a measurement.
{"formula": "Mg14HfAl", "space_group": "Amm2", "property": "relaxed structure and formation energy", "method": {"name": "r²SCAN", "program": "dft", "known_error": "On alloys and other crystals with few anions or none in our tests, it missed measured formation enthalpies by 0.05 eV per atom and volumes by 1.5% on average. Its competing phases and elements may have used any of our builds. Put on one zero, their energies agreed within 0.13 meV per atom in nine of ten, but about one magnetic run in fifty ended in another state."}, "notes": ["A learned potential took the relaxation's first steps, and DFT finished it. No distortion of lower symmetry was looked for, except any that an order of spins or orbitals brings, so the crystal may be unstable against one.", "The values with spin–orbit coupling rest on a further run, with no atom moved. All the others leave it out.", "The hull is built from a list of measured and predicted phases of these elements, in the same method. Most of those were relaxed by a learned potential and then loosely by DFT, which in a few left the potential's cell as it was.", "In our tests the cohesive energies of 22 transition metals missed by 0.4 eV per atom on average, and a compound carries its elements' errors in proportion.", "The states at the Fermi level are averaged over about 0.1 eV.", "A label such as Mg1 counts that element's sites, in the structure's order.", "The formation energy is relative to hcp Mg, hcp Hf and fcc Al.", "The relaxed crystal is itself among the listed phases, one from the Materials Project."], "caution": "Some of these results are doubtful; see the notes after them.", "values": {"formation_energy_eV_per_atom": 0.025, "energy_above_hull_meV_per_atom": 85, "cohesive_energy_eV_per_atom": 2.09, "band_gap_eV": 0.0, "states_at_fermi_level_per_eV_per_atom": 0.45, "unenhanced_sommerfeld_coefficient_mJ_per_K2_per_mol_of_atoms": 1.05, "density_g_per_cm3": 2.6, "volume_Å3_per_atom": 21.8, "magnetic_order": "none", "formation_energy_with_spin_orbit_eV_per_atom": 0.025, "band_gap_with_spin_orbit_eV": 0.0, "states_at_fermi_level_with_spin_orbit_per_eV_per_atom": 0.45, "dimensions_of_bonding": 3, "is_polar": true, "nearest_neighbours_Å": {"Mg–Al": 3.05, "Mg–Mg": 3.05, "Mg–Hf": 3.08}, "neighbours": {"Mg1, Mg2 and Mg5": "12 Mg at 3.06 to 3.20 Å [anticuboctahedron]", "Mg3": "1 Hf at 3.08 Å and 11 Mg at 3.09 to 3.22 Å [anticuboctahedron]", "Mg4": "1 Al at 3.05 Å and 11 Mg at 3.09 to 3.22 Å [anticuboctahedron]", "Mg6": "8 Mg at 3.06 to 3.14 Å, 2 Al at 3.11 and 3.25 Å and 2 Hf at 3.16 and 3.20 Å [anticuboctahedron]", "Mg7": "10 Mg at 3.05 to 3.22 Å, 1 Al at 3.09 Å and 1 Hf at 3.10 Å [anticuboctahedron]", "Hf": "10 Mg at 3.08 to 3.20 Å and 2 Al at 3.09 Å [anticuboctahedron]", "Al": "10 Mg at 3.05 to 3.25 Å and 2 Hf at 3.09 Å [anticuboctahedron]"}, "lowest_mixture_of_other_formulas": [{"formula": "Mg", "share_of_atoms": 0.875}, {"formula": "Hf6Al7", "space_group": "R-3m", "share_of_atoms": 0.081, "formation_energy_eV_per_atom": -0.489, "structure_is_from": "Alexandria"}, {"formula": "Hf4Al3", "space_group": "P6/mmm", "share_of_atoms": 0.044, "formation_energy_eV_per_atom": -0.446, "structure_is_from": "the Materials Project"}], "energy_above_that_mixture_meV_per_atom": 85}, "structure": {"cell": {"a": 10.168, "b": 6.173, "c": 11.112}, "sites": [["Mg", "2a", 0, 0, 0.0005], ["Mg", "2a", 0, 0, 0.5], ["Mg", "4c", 0.2497, 0, 0.661], ["Mg", "4c", 0.2581, 0, 0.1591], ["Mg", "4d", 0, 0.2481, 0.25], ["Mg", "4e", 0.5, 0.2475, 0.7533], ["Mg", "8f", 0.2542, 0.2472, 0.4141], ["Hf", "2b", 0.5, 0, 0.5045], ["Al", "2b", 0.5, 0, 0.997]], "relaxed_in": "r²SCAN", "before_relaxation": {"source": "a calculated one from the Alexandria database", "space_group": "Amm2", "cell": {"a": 10.294, "b": 6.215, "c": 11.083}, "sites": [["Mg", "2a", 0, 0, 0], ["Mg", "2a", 0, 0, 0.4994], ["Mg", "4c", 0.2523, 0, 0.6616], ["Mg", "4c", 0.2575, 0, 0.1616], ["Mg", "4d", 0, 0.2493, 0.2502], ["Mg", "4e", 0.5, 0.2475, 0.752], ["Mg", "8f", 0.2554, 0.2478, 0.4159], ["Hf", "2b", 0.5, 0, 0.5027], ["Al", "2b", 0.5, 0, 0.9978]]}}, "notes_on_the_results": {"notes": ["Learned potentials relaxed some other structures of this formula and put them higher, and DFT didn't calculate them, so one may still be lower. The nearest is in space group P-6m2, and is estimated to lie about 20 meV per atom higher.", "No lower state came from starting with parallel or opposed spins."]}, "run_times": {"relaxation_and_ground_state": ["The learned potential PET-MAD, first guess at the structure, which DFT may not use (16 atoms): 10 s on 4 vCPUs (AMD EPYC).", "r²SCAN single point, 4 runs (16 atoms): from 14 s (96 k-points, light settings) to 37 s (32 k-points, spin-polarised) on 4 vCPUs, summing to 93 s.", "r²SCAN single point, 8 runs: from 14 s (32 atoms, 48 k-points, spin-polarised, light settings) to 98 s (16 atoms, 847 k-points) on 16 vCPUs, summing to 5.2 min.", "r²SCAN relaxation (16 atoms, 120 k-points, 5 steps): 16 s on 16 vCPUs (Intel Xeon).", "r²SCAN single point with band energies (16 atoms, 128 k-points, bands at 134 k-points): 20 s on 16 vCPUs (AMD EPYC).", "r²SCAN single point with density of states (16 atoms, 75 k-points, 600-point k-mesh for the density of states): 14 s on 16 vCPUs (Intel Xeon).", "r²SCAN+SOC single point with density of states (16 atoms, 75 k-points, 600-point k-mesh for the density of states): 47 s on 16 vCPUs (AMD EPYC).", "Together these used 1.9 vCPU-hours."]}}